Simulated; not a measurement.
{"formula": "K2LiOCl", "space_group": "P4/mmm", "property": "band gap", "method": {"name": "HSE06, without phonons or spin–orbit coupling, but for the values that name the coupling", "program": "dft", "known_error": "In our tests on 150 semiconductors to which it gave 1 to 4 eV, HSE06 missed the measured gap by 0.3 eV on average, and was up to about 1 eV too narrow in ionic ones."}, "structure": {"cell": {"a": 5.372, "c": 3.663}, "sites": [["K", "2e", 0, 0.5, 0.5], ["Li", "1a", 0, 0, 0], ["O", "1b", 0, 0, 0.5], ["Cl", "1c", 0.5, 0.5, 0]], "relaxed_in": "r²SCAN", "starting_structure": "a calculated one from the Alexandria database"}, "values": {"band_gap_eV": 3.67, "gap_type": "indirect", "valence_top_at": "Z", "conduction_bottom_at": "Γ", "least_direct_gap_eV": 3.96, "least_direct_gap_at": "Γ", "band_gap_with_spin_orbit_eV": 3.66}, "ground_state": {"method": "r²SCAN", "program": "dft", "energy_above_hull_meV_per_atom": 73, "band_gap_eV": 2.82, "magnetic_order": "none"}, "notes_on_the_results": {"notes": ["The gap with spin–orbit coupling is HSE06's, less the 0.01 eV that the coupling takes from the gap in r²SCAN on this structure."]}, "run_times": {"this_property": ["HSE06 single point with band energies (5 atoms, 108 k-points, bands at 2 k-points): 12 s on 16 vCPUs (Intel Xeon).", "r²SCAN+SOC single point with band energies (5 atoms, 90 k-points, with a search for the band edges over many further k-points): 6 s on 16 vCPUs (Intel Xeon).", "Together these used 4.8 vCPU-minutes.", "Of these, the runs added for a study of the band edges with spin–orbit coupling (methods run: r²SCAN+SOC) used 96 vCPU-seconds.", "A calculation may also rest on runs that weren't added for it."]}}